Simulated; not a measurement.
{"formula": "ThRu2Ge2", "space_group": "I4/mmm", "property": "band gap", "method": {"name": "HSE06, without phonons or spin–orbit coupling", "program": "dft", "known_error": "In our tests HSE06 closed several narrow gaps, of up to 0.3 eV, and an optical one of 0.75 eV. A zero can also be false where the real crystal has a lower symmetry."}, "values": {"band_gap_eV": 0.0, "band_gap_with_spin_orbit_eV": null}, "structure": {"cell": {"a": 4.287, "c": 9.921}, "sites": [["Th", "2a", 0, 0, 0], ["Ru", "4d", 0, 0.5, 0.25], ["Ge", "4e", 0, 0, 0.3684]], "relaxed_in": "r²SCAN", "starting_structure": "a calculated one from the Materials Project"}, "ground_state": {"method": "r²SCAN", "program": "dft", "energy_above_hull_meV_per_atom": 0, "band_gap_eV": 0.0, "band_gap_with_spin_orbit_eV": 0.0, "magnetic_order": "none"}, "notes_on_the_results": {"notes": ["HSE06 with spin–orbit coupling wasn't run, since so plain a metal would have no gap with it either."]}, "run_times": {"this_property": ["HSE06 single point with band energies (5 atoms, 243 k-points, bands at 9 k-points): 86 s on 16 vCPUs (AMD EPYC)."]}}